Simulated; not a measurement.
{"formula": "La2Ru2Ga", "space_group": "C2/c", "property": "orbital make-up of the electronic states", "method": {"name": "r²SCAN, with Löwdin's projections of the states", "program": "our DFT code", "known_error": "In our tests on 61 crystals, our DFT code and VASP agreed within 0.05 eV on a centre and 1 point on a share nine times in ten, but another choice of orbitals often changes a share by 10 to 60% of itself, and typically moves a centre by 0.1 eV, or by 0.3 for an early metal's d and 0.7 for a metal's p."}, "notes": ["Our DFT code projects the states on free atoms' orbitals, made orthogonal by Löwdin's method, and our own script averages over energy, so counts and shares are approximate.", "A shell's centre is the mean energy of the middle 80% of its filled states, over all its element's atoms, and its marks are the means around their 10% and 90% points. Its count includes its share of the bonds, so a formally empty shell has one too.", "Energies are from the Fermi level, and states are counted down to −12 eV, or −17 for La 5d, Ga 4s and Ga 4p. A shell may have gaps between its marks, so its centre is a mean and needn't be a level. Weight in a distant band can pull a mark far out, and the centre too.", "Densities of states are of both spins, and are converged to about 5%, except beside narrow peaks and in dips. Those at the Fermi level are averaged over about 0.1 eV, so beside a steep edge they take in its tail.", "The rest of the states lies in shells that aren't named, such as most elements' outer s, or in no orbital, as between the atoms. Most metals' empty p shells aren't projected on, so their neighbours' counts and shares take in part of that weight.", "The d shell of La is wide enough to take in part of the neighbours' states, so its weight in the filled states and at the Fermi level can be too high.", "The f shell of La is empty in the free atom, so its count is mixed in from other states, and its weight in the filled states and at the Fermi level depends much on the projection."], "values": {"filled_shells": {"La 5d": {"electrons_per_atom": 2.2, "centre_eV": -2.14, "lower_mark_eV": -4.8, "upper_mark_eV": -0.6}, "La 4f": {"electrons_per_atom": 0.2, "centre_eV": -1.51, "lower_mark_eV": -2.8, "upper_mark_eV": -0.5}, "Ru 4d": {"electrons_per_atom": 7.4, "centre_eV": -1.89, "lower_mark_eV": -3.2, "upper_mark_eV": -0.7}, "Ga 4s": {"electrons_per_atom": 1.2, "centre_eV": -6.66, "lower_mark_eV": -7.1, "upper_mark_eV": -3.7}, "Ga 4p": {"electrons_per_atom": 2.0, "centre_eV": -2.44, "lower_mark_eV": -5.3, "upper_mark_eV": -0.7}}, "states_at_the_fermi_level_per_eV_per_atom": 0.41, "mean_states_per_eV_per_atom_in_ranges_from_the_fermi_level": {"−1.5 to 0 eV": 1.02, "−0.3 to 0 eV": 0.45, "0 to 0.3 eV": 0.55, "0 to 1.5 eV": 0.67}, "shares_at_the_fermi_level_percent": {"Ru 4d": 38, "La 5d": 30, "Ga 4p": 14, "La 4f": 3, "Ga 4s": 2, "the rest": 13}, "states_at_the_fermi_level_per_eV_per_atom_of_its_element": {"La 5d": 0.31, "La 4f": 0.035, "Ru 4d": 0.39, "Ga 4s": 0.034, "Ga 4p": 0.28}}, "structure": {"cell": {"a": 10.109, "b": 5.901, "c": 7.917, "beta": 110.88}, "sites": [["La", "8f", 0.1505, 0.1456, 0.1568], ["Ru", "8f", 0.1375, 0.3421, 0.5322], ["Ga", "4e", 0, 0.5927, 0.25]], "relaxed_in": "r²SCAN", "starting_structure": "a calculated one from the Open Quantum Materials Database"}, "ground_state": {"method": "r²SCAN", "program": "our DFT code", "energy_above_hull_meV_per_atom": 31, "magnetic_order": "none"}, "notes_on_the_results": {"notes": ["Within 1.5 eV of the Fermi level the density of states, per eV and atom and averaged over about 0.1 eV, is highest (1.58) at the lower end of that range. Within 1.5 eV of the Fermi level it is lowest (0.38) at −0.05 eV."]}, "run_times": {"this_property": ["Our DFT code, r²SCAN single point with density of states (10 atoms, 245 k-points, 1,521-point k-mesh for the density of states): 42 s on 16 vCPUs (AMD EPYC)."]}}